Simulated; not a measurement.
{"formula": "BaCoO3", "space_group": "P6_3/mmc", "property": "effective masses", "method": {"name": "r²SCAN+U without spin–orbit coupling or phonons, as the bare bands' conductivity masses, averaged over each edge's carriers at 300 K", "program": "The DFT code and BoltzTraP2 26.3.1", "known_error": "We have no test on magnets or on bands as narrow as its electrons', whose masses depend strongly on the functional and the U, and whose real carriers often hop as small polarons."}, "notes": ["A carrier's mass is the harmonic mean over directions.", "The distance to the next band is the least at one k-point, among the states within 0.1 eV of the edge.", "The masses are averaged over magnetic domains.", "A density-of-states mass is that of one band with both spins which would hold as many carriers.", "The moments are held in their order, which a real crystal may have lost at 300 K. Another order, even of nearly the same energy, can halve or double a heavy mass.", "Values are capped at 50 mₑ. A heavier mass is only rough, and the interpolation's noise can make it far too light.", "These masses can depend strongly on the U, and with the same U two codes differed by a quarter in one of our tests. Real carriers in such a crystal may hop as small polarons, which are left out.", "Coordinates of k are in the reciprocal axes of the conventional cell.", "The remaining notes are on the crystal's structure and ground state.", "In our tests on oxides, the gap in r²SCAN with a U missed measured ones by 0.5 eV on average, and was about as often too wide as too narrow.", "r²SCAN+U can choose the wrong magnetic order, or give one to a crystal that really has none."], "caution": "Some of these results are doubtful; see the notes after them.", "values": {"electron_mass_mₑ": 19, "electron_masses_by_direction_mₑ": {"in the ab plane": "over 50", "along c": 6.9}, "electron_density_of_states_mass_mₑ": 21, "effective_density_of_conduction_states_at_300_K_per_cm3": 2.4e+21, "conduction_bottom_at": "near k = (0.29, 0.18, 0.44)", "distance_to_the_next_conduction_band_of_its_spin_eV": 0.0, "distance_to_the_conduction_bottom_of_the_other_spin_eV": 0.27, "hole_mass_mₑ": 2.3, "hole_masses_by_direction_mₑ": {"in the ab plane": 1.9, "along c": 3.8}, "hole_density_of_states_mass_mₑ": 1.9, "effective_density_of_valence_states_at_300_K_per_cm3": 6.5e+19, "valence_top_at": "Γ", "distance_to_the_next_valence_band_of_its_spin_eV": 0.33, "distance_to_the_valence_top_of_the_other_spin_eV": 0.29}, "structure": {"cell": {"a": 5.668, "c": 4.76}, "sites": [["Ba", "2c", "1/3", "2/3", 0.25], ["Co", "2a", 0, 0, 0], ["O", "6h", 0.8523, 0.7046, 0.25]], "relaxed_in": "r²SCAN+U (U = 2.3 eV on Co)", "starting_structure": "a calculated one from the Materials Project"}, "ground_state": {"method": "r²SCAN+U", "program": "dft", "energy_above_hull_meV_per_atom": 0, "magnetic_order": "ferromagnetic", "kind_of_order_is_decided_in_this_method": false}, "notes_on_the_results": {"notes": ["Electrons, whose edge lies at a point near k = (0.29, 0.18, 0.44): 120 mₑ in the ab plane and 6.94 along c, with a harmonic mean of 18.6. Their density-of-states mass, that of one band with both spins which would hold as many carriers as all their valleys do, is 21.2 mₑ. At the edge's own wavevector, the next band of its spin lies 0.03 eV higher. Among the states within 0.1 eV of the edge, that vertical distance falls to zero. The other spin's edge lies about 0.27 eV higher.", "HSE06 puts the conduction bottom near k = (0, 0, 0.4), so the electrons' masses may differ from these.", "The gap of these bands, 1.35 eV, is well under HSE06's, 2.70, but HSE06 can overstate the gaps of such compounds, so either may be the nearer.", "The remaining notes are on the crystal's structure and ground state.", "The magnetic order is undecided, since the lowest states are too close to rank with confidence.", "The gap depends on the order: in r²SCAN+U and on the same k-points, another state, with opposed spins and no net moment, has a gap that is 0.05 eV wider."]}, "run_times": {"this_property": ["r²SCAN+U single point with band energies, 5 runs (10 atoms, 300 k-points, spin-polarised): from 12 s (bands at 72 k-points) to 49 s (bands at 264 k-points) on 16 vCPUs, summing to 2.2 min.", "r²SCAN+U single point with band energies (10 atoms, 300 k-points, bands at 1 k-point, spin-polarised): 42 s on 4 vCPUs (Intel Xeon).", "BoltzTraP2, band interpolation and Boltzmann transport (10 atoms, 7 bands, 545 irreducible k-points): 9 s on 4 vCPUs (Intel Xeon).", "Together these used 39 vCPU-minutes."]}}